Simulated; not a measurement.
{"property": "how strain changes a hop's barrier", "host": "α-Al2O3", "formula": "Al2O3", "defect": "an interstitial Cl", "symbol": "Cl_i", "method": "Plane-wave PAW DFT, in a supercell of 190 sites with one k-point away from Γ, Gaussian smearing of 0.01 eV and no symmetry, at 0 K and without vibrations, dispersion or spin–orbit coupling. The starts are the lowest form and the highest saddle of the lowest path for long-range travel that a search with elastic bands had found in r²SCAN, without strain and with an older build. r²SCAN relaxed the atoms to 0.005 eV/Å without strain, and to 0.01 at each strain of the series. The saddle, to twice those forces, came from a minimum-mode search that tested its curvature and order once but not its ends, and was mostly followed by relaxations across that mode and our own Newton steps along it. HSE06 and PBEsol each moved the atoms again, without strain. Each method has its own lattice and elastic constants, and its cutoff's middle is 570 eV in r²SCAN, 510 eV in HSE06 and 510 eV in PBEsol. Each relaxed cell was searched for lower electronic states. A strained one starts from the unstrained structure and magnetic order, so another form may come lower under strain. Dipoles come from the stress less the perfect supercell's, averaged over the defect's own symmetry. Charged formation energies have Kumagai and Oba's correction, with r²SCAN's static permittivity and its slope in the strain. Their dipoles take the band edge's own slope, in place of the program's estimated offset. A barrier is a plain difference of energies.", "known_error": "This kind missed its check against measurements. The main methods missed five measured migration volumes, all small, by 93% of their mean size on average. Only one was in a host with a gap, germanium, where r²SCAN has the right sign but over twice the size. No saddle's anisotropy was checked. A migration volume can depend on the supercell's size, mostly in oxides and Ge. In r²SCAN a larger supercell changed 13 of 77 migration volumes by over 10% and 0.5 Å³, with a median of 19% among those. Ten of them were among the 32 in oxides, and two among the five in Ge.", "definitions": "Strain and stress are positive in tension. The conventional cell's a lies along x and its b in the plane of x and y, and tensors are listed as xx, yy, zz, yz, xz and xy. The elastic dipole is minus the formation energy's slope in the strain, with the atoms' chemical potentials fixed. The relaxation volume is that energy's slope in the pressure, where 1 Å³ is 6.24 meV/GPa. It's the crystal's change of volume at a fixed number of sites. An atom's listed neighbours are only its nearest, and may leave out bonds that are over about a tenth longer. A charged defect's values depend on where its electrons go, and have the Fermi level tied to the valence band's top unless they name the conduction band. Where a strain splits either edge, dipoles and slopes take its mean. The barrier is the saddle's energy over the lowest form's, which needn't lie beside it, and leaves out the defect's formation. The migration dipole is the saddle's less the mean over the lowest form's orientations, and a positive migration volume means that pressure raises the barrier. Under biaxial strain the crystal is a film on the named plane with a free face, and under uniaxial stress a bar along the named direction with free sides, both by linear elasticity. Slopes are for the printed orientation under each equivalent plane or direction. The series takes at each sign the one that lowers the energy most, as if the defect could turn, and does so for the form and the saddle separately, so it gives the easiest copy of this hop, which needn't be enough for long-range travel. The barrier's slopes hold only while a strain splits the lowest form's orientations by less than kT.", "notes": ["In its lowest form the added Cl has taken a site of O, and the lattice nearby has made room for the O that it ousted.", "Another saddle on the path lay within 0.15 eV of this one, and could become the highest under strain.", "Another form lay within 0.15 eV of the lowest, and could fall below it under strain.", "Another path's top lay within 0.15 eV of this saddle, and could come lower under strain.", "This charge needn't be the stable one at a given Fermi level.", "At a biaxial strain of +2% in r²SCAN, the saddle may have changed its form, as an atom moved 0.50 Å."], "host_crystal": {"space_group": "R-3c", "a_b_c_Å": {"r²SCAN": [4.759, 4.759, 12.996], "HSE06": [4.753, 4.753, 12.98], "PBEsol": [4.774, 4.774, 13.014]}, "volume_per_atom_Å3": {"r²SCAN": 8.5, "HSE06": 8.46, "PBEsol": 8.56}, "bulk_modulus_GPa": {"r²SCAN": 255, "HSE06": 258, "PBEsol": 242}, "elastic_constants_in_r²SCAN_GPa": {"C11": 499, "C12": 162, "C13": 119, "C14": 22, "C24": -22, "C33": 503, "C44": 150, "C56": 22, "C66": 168}, "band_gap_eV": {"r²SCAN": 7.15, "HSE06": 8.17, "PBEsol": 6.04}, "gap_under_pressure_meV_per_GPa": {"r²SCAN": 49.6, "HSE06": 51.3, "PBEsol": 49.4}}, "lowest_form": {"charge": 1, "net_spin_μB": 0, "structure_in_r²SCAN": {"point_group_within_0.1_Å": "1", "in_words": "One Cl has 4 Al at 2.17 to 2.30 Å, and lies 0.15 Å from a site of O, which in the perfect crystal has 4 neighbours at a mean 1.91 Å. One O has 1 O at 1.41 Å and 3 Al at 1.84 to 1.97 Å, and lies 0.61 Å from a site of O, which in the perfect crystal has 4 neighbours at a mean 1.91 Å. One O lies between the sites, with 1 O at 1.41 Å, 1 Al at 1.74 Å and 1 Al at 1.92 Å. The host's other largest moves are Al by 0.45 Å, Al by 0.40 Å and Al by 0.31 Å.", "nearest_atoms_Å": ["O -0.32 -0.83 0.64", "O 0.85 -0.07 0.84", "Cl -0.53 0.91 -1.49", "Al 1.38 1.16 -0.26", "Al -1.66 -0.72 -0.62", "Al -1.42 -0.47 2.08", "Al 1.12 -1.86 1.50", "Al -1.49 2.52 -2.56", "Al 1.16 0.96 -3.05"]}, "Bader_charges_and_volumes_in_r²SCAN": "Cl -0.93 e and 16.8 Å³; O -0.97 e and 8.5 Å³; O -0.86 e and 9.1 Å³; the perfect host's Al +2.60 e and 3.1 Å³; the perfect host's O -1.73 e and 12.1 Å³", "elastic_dipole_eV": {"r²SCAN": [37.5, 30.2, 36.0, -9.2, 0.7, 3.2], "HSE06": [37.6, 29.8, 35.6, -9.3, 0.5, 3.1], "PBEsol": [34.9, 28.1, 34.0, -8.9, 0.6, 2.7]}, "relaxation_volume_Å3": {"r²SCAN": 21.7, "HSE06": 21.4, "PBEsol": 21.5}, "relaxation_volume_with_the_Fermi_level_at_the_conduction_band_Å3": {"r²SCAN": 29.7, "HSE06": 29.6, "PBEsol": 29.4}}, "saddle": {"charge": 1, "net_spin_μB": 0, "structure_in_r²SCAN": {"point_group_within_0.1_Å": "1", "in_words": "One Cl lies between the sites, with 1 O at 1.69 Å, 1 O at 1.89 Å and 1 Al at 2.12 Å. One O has 1 Cl at 1.69 Å and 3 Al at 1.92 to 2.05 Å, and lies 0.47 Å from a site of O, which in the perfect crystal has 4 neighbours at a mean 1.91 Å. One Al lies between the sites, with 3 O at 1.70 to 1.86 Å and 1 Cl at 2.12 Å. A site of Al, which in the perfect crystal has 6 neighbours at a mean 1.91 Å, is empty, with 5 O at 1.91 to 2.22 Å and 1 O at 2.41 Å from its middle. The host's other largest moves are O by 0.53 Å.", "nearest_atoms_Å": ["Al -0.85 -0.36 1.13", "O 1.00 -0.23 -1.39", "Cl 0.57 0.68 -0.04", "O -2.53 -0.14 1.15", "O 0.31 -1.64 1.21", "O -0.08 1.25 1.64", "O -1.41 -1.31 -1.00", "Al 1.77 1.39 -2.08", "Al 1.78 -1.61 -0.14", "Al -0.80 -0.05 -2.35", "O -1.52 1.32 -1.22"]}, "Bader_charges_and_volumes_in_r²SCAN": "Cl -0.04 e and 12.7 Å³; O -1.23 e and 9.9 Å³; Al +2.57 e and 3.4 Å³", "elastic_dipole_eV": {"r²SCAN": [27.9, 25.3, 44.2, -7.9, 2.8, -8.5], "HSE06": [27.2, 25.5, 42.9, -7.4, 2.3, -8.3], "PBEsol": [26.3, 23.4, 40.5, -7.0, 2.6, -8.1]}, "relaxation_volume_Å3": {"r²SCAN": 20.6, "HSE06": 20.1, "PBEsol": 20.2}, "relaxation_volume_with_the_Fermi_level_at_the_conduction_band_Å3": {"r²SCAN": 28.6, "HSE06": 28.3, "PBEsol": 28.1}}, "hop": {"largest_moves_between_its_ends": "Al by (0.2, -0.1, 1.4) Å", "barrier_eV": {"r²SCAN": 1.62, "HSE06": 1.69, "PBEsol": 1.24}, "migration_dipole_eV": {"r²SCAN": [-6.0, -8.6, 8.2, -7.9, 2.8, -8.5], "HSE06": [-6.5, -8.2, 7.3, -7.4, 2.3, -8.3], "PBEsol": [-5.2, -8.1, 6.4, -7.0, 2.6, -8.1]}, "migration_volume_Å3": {"r²SCAN": -1.1, "HSE06": -1.3, "PBEsol": -1.3}, "slopes_of_the_barrier": {"meV_per_%_of_biaxial_strain": {"(0 0 1)": {"r²SCAN": 185, "HSE06": 182, "PBEsol": 165}}, "meV_per_%_of_strain_under_uniaxial_stress": {"[1 0 0]": {"r²SCAN": 33, "HSE06": 39, "PBEsol": 27}, "[0 1 0]": {"r²SCAN": -19, "HSE06": -21, "PBEsol": -22}, "[1 1 0]": {"r²SCAN": 182, "HSE06": 173, "PBEsol": 168}}}, "classical_rates_with_an_assumed_prefactor_of_1e13_per_s": {"at_400_°C": {"log10_of_hops_per_s": {"r²SCAN": 0.9, "HSE06": 0.4, "PBEsol": 3.7}, "factor_at_1_GPa_of_pressure": {"r²SCAN": 1.1, "HSE06": 1.2, "PBEsol": 1.2}, "range_of_the_methods_in_decades": 3.3}, "at_1000_°C": {"log10_of_hops_per_s": {"r²SCAN": 6.6, "HSE06": 6.3, "PBEsol": 8.1}, "factor_at_1_GPa_of_pressure": {"r²SCAN": 1.1, "HSE06": 1.1, "PBEsol": 1.1}, "range_of_the_methods_in_decades": 1.8}}}, "agreement_of_the_methods": "Each of the defect's volumes and slopes has 3 methods. Of the 9 that aren't close to zero, they agree on every sign, and their range is a median 7% of the largest size.", "series_in_r²SCAN": {"hydrostatic_pressure": {"volume_change_%": [-1.5, 0.0, 1.5], "pressure_GPa": [3.96, 0.0, -3.71], "lowest_form": {"mean_distance_from_Cl_to_its_4_nearest_Al_Å": [2.216, 2.229, 2.241]}, "saddle": {"mean_distance_from_Cl_to_its_1_nearest_O_Å": [1.678, 1.686, 1.691]}, "barrier_eV": [1.587, 1.616, 1.641]}, "biaxial_strain_on_(0 0 1)": {"strain_%": [-2.0, -1.0, 0.0, 1.0, 2.0], "stress_GPa": [-12.97, -6.27, 0.0, 5.85, 11.31], "volume_change_per_unit_strain": 1.53, "lowest_form": {"mean_distance_from_Cl_to_its_4_nearest_Al_Å": [2.201, 2.215, 2.229, 2.243, 2.258]}, "saddle": {"mean_distance_from_Cl_to_its_1_nearest_O_Å": [1.685, 1.688, 1.686, 1.669, 1.614]}, "barrier_eV": [1.196, 1.418, 1.616, 1.784, 1.87]}, "uniaxial_stress_along_[1 0 0]_unless_another_is_named": {"strain_%": [-1.0, 0.0, 1.0], "stress_GPa": [-4.31, 0.0, 4.23], "volume_change_per_unit_strain": 0.54, "lowest_form": {"direction": ["[0 1 0]", null, "[1 0 0]"], "mean_distance_from_Cl_to_its_4_nearest_Al_Å": [2.225, 2.229, 2.236]}, "saddle": {"direction": ["[1 1 0]", null, "[0 1 0]"], "mean_distance_from_Cl_to_its_1_nearest_O_Å": [1.697, 1.686, 1.679]}, "barrier_eV": [1.495, 1.616, 1.66]}}, "run_times": ["r²SCAN relaxation and search for lower states of the perfect supercell, in the DFT code (190 atoms): 118 s on 8 vCPUs (AMD EPYC).", "r²SCAN relaxation and search for lower states, in the DFT code (191 atoms): 113 s on 8 vCPUs (AMD EPYC).", "r²SCAN relaxations and searches for lower states under strain of the perfect supercell, in the DFT code, 5 runs (190 atoms): 191 to 291 s each on 8 vCPUs (AMD EPYC).", "r²SCAN relaxations and searches for lower states under strain, in the DFT code (191 atoms): 879 s on 8 vCPUs (AMD EPYC).", "r²SCAN saddle search and search for lower states, in the DFT code (191 atoms): 409 s on 8 vCPUs (AMD EPYC).", "r²SCAN saddle searches and searches for lower states under strain, in the DFT code (191 atoms): 1,308 s on 8 vCPUs (AMD EPYC).", "HSE06 relaxation and search for lower states of the perfect supercell, in the DFT code (190 atoms): 35 s on one H200.", "HSE06 relaxation and search for lower states, in the DFT code (191 atoms): 25 s on one H100.", "HSE06 saddle search and search for lower states, in the DFT code (191 atoms): 33 s on one H100.", "PBEsol relaxation and search for lower states of the perfect supercell, in the DFT code (190 atoms): 55 s on 8 vCPUs (AMD EPYC).", "PBEsol relaxation and search for lower states, in the DFT code (191 atoms): 105 s on 8 vCPUs (Intel Xeon).", "PBEsol saddle search and search for lower states, in the DFT code (191 atoms): 105 s on 8 vCPUs (AMD EPYC)."]}